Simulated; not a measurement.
{"formula": "CoNiZnAl", "space_group": "P4mm", "property": "altermagnetism and spin splitting", "method": {"name": "r²SCAN", "program": "dft", "known_error": "Its classing of a given order agreed with a second analysis for all 137 antiferromagnets in our tests, so it is as sure as the calculated order and structure."}, "notes": ["In the calculated order, spins are opposed in all of the Co–Co pairs at 2.85 Å and in none at 4.02 Å. The real crystal's pattern can be another.", "The remaining notes are on the crystal's structure and ground state.", "r²SCAN puts the magnetic metals Cr, Fe and Co too low in energy beside many of their compounds, so one that has been made can seem unstable, most of all where that element is among its competing phases.", "r²SCAN can give a metal moments that are too large, or that the real one lacks, and can choose the wrong order."], "values": {"is_altermagnet": false, "largest_spin_moment_within_a_sphere_μB": 0.97}, "structure": {"cell": {"a": 2.846, "c": 5.735}, "sites": [["Co", "1a", 0, 0, 0], ["Ni", "1a", 0, 0, 0.4915], ["Zn", "1b", 0.5, 0.5, 0.7471], ["Al", "1b", 0.5, 0.5, 0.2422]], "relaxed_in": "r²SCAN", "starting_structure": "a calculated one from the Alexandria database"}, "ground_state": {"method": "r²SCAN", "program": "dft", "energy_above_hull_meV_per_atom": 35, "magnetic_order": "antiferromagnetic"}, "notes_on_the_results": {"notes": ["It isn't an altermagnet, since a translation takes one spin's atoms to the other's, which makes the two spins' bands the same at every k-point. None of the orders that were searched is one."]}}